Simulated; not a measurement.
{"formula": "IrPdIn2", "space_group": "P4/mmm", "property": "electric field gradients and quadrupole couplings", "method": {"name": "r²SCAN", "program": "our DFT code", "known_error": "These runs use's own PAW data, which differ from the ground state's."}, "notes": ["The gradients are for atoms at rest. Vzz is the tensor's principal value of largest size. A coupling is the size of eQVzz/h, for the isotope's tabulated quadrupole moment Q (Stone, IAEA, INDC(NDS)-0833, 2021).", "Spin–orbit coupling is left out, which can move the gradients at and beside Ir and In. In our tests it moved some heavy elements' by next to nothing, and Bi's in Bi₂Se₃ by over half."], "caution": "Some of these results are doubtful; see the notes after them.", "structure": {"cell": {"a": 3.072, "c": 7.245}, "sites": [["Ir", "1a", 0, 0, 0], ["Pd", "1b", 0, 0, 0.5], ["In", "2h", 0.5, 0.5, 0.2448]], "relaxed_in": "r²SCAN", "starting_structure": "a calculated one from the Alexandria database"}, "values": {"sites": {"Ir": {"Vzz_1e21_V_per_m2": 6.77, "asymmetry": 0.0, "Vzz_axis": "along c", "isotope": "191Ir", "quadrupole_coupling_size_MHz": 134, "highest_NQR_line_MHz": 66.8}, "Pd": {"Vzz_1e21_V_per_m2": 3.32, "asymmetry": 0.0, "isotope": "105Pd", "quadrupole_coupling_size_MHz": 53.0, "highest_NQR_line_MHz": 15.9}, "In": {"Vzz_1e21_V_per_m2": -3.24, "asymmetry": 0.0, "isotope": "115In", "quadrupole_coupling_size_MHz": 60.6, "highest_NQR_line_MHz": 10.1}}}, "ground_state": {"method": "r²SCAN", "program": "our DFT code", "energy_above_hull_meV_per_atom": 35, "magnetic_order": "none"}, "notes_on_the_results": {"notes": ["By Löwdin's projections in our DFT code, Ir's d orbitals hold 8.22 electrons, and dxy + dx²−y² − (dxz + dyz)/2 − dz² is −0.13, with z along the axis of Vzz. These counts move charge from anions to cations, so they compare only between sites with like neighbours, and to about 0.03 electron. A positive imbalance makes Vzz more positive, but uneven p orbitals, which aren't counted, often outweigh it.", "The gradient at Pd is what is left of large parts that cancel. In our repeats of gradients over 0.3 × 10²¹ V/m² that passed our other checks, our DFT code's and VASP's sizes differed by over a quarter at 3 of 36 sites of Pd.", "The gradient at Ir is less sure than the known error says.", "At Pd and In, a coarser mesh of k-points may change the gradient by up to a quarter, or by 0.04 × 10²¹ V/m² where it is small."]}, "run_times": {"this_property": ["Our DFT code, r²SCAN single point with electric field gradients (4 atoms, 14,256 k-points): 76 s on 4 vCPUs (Intel Xeon).", "Our DFT code, r²SCAN single point with electric field gradients on a coarser k-mesh as a check (4 atoms, 5,776 k-points): 14 s on 4 vCPUs (Intel Xeon).", "Our DFT code, r²SCAN single point (4 atoms, 3,072 k-points): 19 s on 4 vCPUs (AMD EPYC).", "Together these used 7.3 vCPU-minutes."]}}